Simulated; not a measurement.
{"formula": "MgTi3Co4", "space_group": "R-3m", "property": "magnetic ground state among collinear orders", "method": {"name": "r²SCAN", "program": "dft", "known_error": "On metals of V to Ni other than oxides and halides in our tests, it told rightly whether a magnet has a net moment or is an antiferromagnet in 82 of 96, made strong magnets' net moments 14% too large on average, and gave moments to 13 of 22 that have no magnetic order. Its competing phases and elements may have used any of our builds. Put on one zero, their energies agreed within 0.13 meV per atom in nine of ten, but about one magnetic run in fifty ended in another state."}, "notes": ["The moments are spins alone, and a site's is that within a sphere whose radius is about 0.4 of its atom's shortest bond.", "A label such as Ti1 counts that element's sites, in the structure's order.", "The polarisation is averaged over about 0.1 eV.", "Moments that are too large can reverse the polarisation's sign, as they do in iron.", "r²SCAN puts the magnetic metals Cr, Fe and Co too low in energy beside many of their compounds, so one that has been made can seem unstable, most of all where that element is among its competing phases.", "In our tests r²SCAN made most magnetic metals' net moments too large, a few by over half. A weak moment can be several times too large, and even a large one may not be real."], "caution": "Some of these results are doubtful; see the notes after them.", "structure": {"cell": {"a": 4.212, "c": 20.655}, "sites": [["Mg", "3a", 0, 0, 0], ["Ti", "3b", 0, 0, 0.5], ["Ti", "6c", 0, 0, 0.2529], ["Co", "6c", 0, 0, 0.1289], ["Co", "6c", 0, 0, 0.3795]], "relaxed_in": "r²SCAN", "starting_structure": "a calculated one from the Alexandria database"}, "values": {"magnetic_order": "ferromagnetic", "kind_of_order_is_decided_in_this_method": true, "net_moment_μB_per_formula_unit": 2.02, "magnetisation_T": 0.22, "site_moments_μB": {"Mg": -0.07, "Ti1": -0.39, "Ti2": -0.45, "Co1": 1.2, "Co2": 1.11}, "spin_polarisation_at_fermi_level_percent": 88, "list_of_orders": [{"order": "parallel spins", "energy_meV_per_magnetic_atom": 0}, {"order": "spins opposed in 1/3 of the Co1–Co1 pairs at 2.89 Å and 1/3 of the Co2–Co2 pairs at 3.09 Å (no moment on Ti)", "energy_meV_per_magnetic_atom": 49}, {"order": "spins opposed in all of the Co2–Ti2 pairs at 2.53 Å, none of the Co1–Ti2 pairs at 2.56 Å, all of the Co2–Ti2 pairs at 2.62 Å, all of the Co1–Co1 pairs at 2.89 Å and none of the Co2–Co2 pairs at 3.09 Å (0.3 μB on Ti)", "energy_meV_per_magnetic_atom": 57}]}, "ground_state": {"method": "r²SCAN", "program": "dft", "energy_above_hull_meV_per_atom": 9}, "notes_on_the_results": {"notes": ["By their coarse meshes of k-points, the list's energies can be several meV off.", "The opposed moments on Ti are too small to count in the order's name, and over 0.5 μB they would make it ferrimagnetic.", "This is the lowest state found from 35 collinear starts. The list's distances and energies, per Co, are from rougher runs with fewer k-points, on the structure relaxed from parallel spins. With the two compared states relaxed and with the full k-points, the best other state lies 39 meV per Co higher. The list leaves out further states, from +72 up.", "It isn't a half-metal: the minority spin has a gap of 0.24 eV, but the Fermi level lies 0.11 eV below it."]}}